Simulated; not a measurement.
{"formula": "NpTe2", "space_group": "P4/nmm", "property": "magnetic ground state among collinear orders", "method": {"name": "r²SCAN+rVV10", "program": "dft", "known_error": "On compounds of Ce, Yb and the actinides in our tests, it told rightly whether a magnet has a net moment or is an antiferromagnet in 29 of 41, and gave moments to 30 of 43 that have no magnetic order."}, "notes": ["The moments are spins alone, and a site's is that within a sphere whose radius is about 0.4 of its atom's shortest bond.", "A label such as Te1 counts that element's sites, in the structure's order.", "The values with spin–orbit coupling rest on a further run, with no atom moved and the spins started along c. All the others leave it out.", "The polarisation is averaged over about 0.1 eV.", "One compound that might be among its lowest competing phases, Np₃Te₅ (structure by analogy, space group Pnma, with 32 atoms in its primitive cell), went uncalculated, so the energy above the hull may be too low.", "A partly filled 5f shell has several states in r²SCAN, and a calculation can end in one that is up to 0.1 eV per atom above the lowest, with another gap and another ranking of the magnetic orders. In our tests, r²SCAN's volumes for metals with moments on uranium, plutonium or americium ran from 6% too small to 15% too large.", "The moments on neptunium are the spins alone, without the orbital moment, which opposes the spin and is usually as large or larger. The real moments on neptunium, and their order, may be quite different, and in many such metals they vanish.", "DFT can miss strong correlation in the 5f bands of neptunium, so the real states at the Fermi level may be quite different.", "r²SCAN+rVV10 can give a metal moments that are too large, or that the real one lacks, and can choose the wrong order."], "caution": "Some of these results are doubtful; see the notes after them.", "structure": {"origin_choice": 2, "cell": {"a": 4.472, "c": 8.99}, "sites": [["Np", "2c", 0.25, 0.25, 0.2716], ["Te", "2a", 0.75, 0.25, 0], ["Te", "2c", 0.25, 0.25, 0.6336]], "relaxed_in": "r²SCAN+rVV10", "starting_structure": "a calculated one from the Materials Project"}, "values": {"magnetic_order": "ferromagnetic", "kind_of_order_is_decided_in_this_method": false, "net_moment_μB_per_formula_unit": 3.99, "magnetisation_T": 0.52, "site_moments_μB": {"Np": 3.88, "Te1": -0.04, "Te2": -0.08}, "spin_polarisation_at_fermi_level_percent": 25, "with_spin_orbit": {"sizes_of_spin_moments_μB": {"Np": 3.74}, "net_spin_moment_μB_per_formula_unit": 3.87}, "without_it_on_the_same_k_points": {"sizes_of_spin_moments_μB": {"Np": 3.88}, "net_spin_moment_μB_per_formula_unit": 3.98}, "list_of_orders_from_another_structure_or_filling": [{"order": "spins opposed in half of the Np–Np pairs at 4.48 Å, half at 5.18 Å, half at 5.79 Å and all at 6.33 Å", "energy_meV_per_magnetic_atom": -128}, {"order": "parallel spins", "energy_meV_per_magnetic_atom": 0}, {"order": "spins opposed in none of the Np–Np pairs at 4.48 Å, all at 5.18 Å, none at 5.79 Å and none at 6.33 Å", "energy_meV_per_magnetic_atom": 1.6}, {"order": "spins opposed in none of the Np–Np pairs at 4.48 Å, none at 5.18 Å, all at 5.79 Å and none at 6.33 Å", "energy_meV_per_magnetic_atom": 7.9}]}, "ground_state": {"method": "r²SCAN+rVV10", "program": "dft", "energy_above_hull_meV_per_atom": 0}, "notes_on_the_results": {"notes": ["By their coarse meshes of k-points, the list's energies can be several meV off.", "The magnetic order is undecided, since an order that lay near or below parallel spins in rougher runs has no final run on this structure. The values are for the lowest that has one. The pairs that Te bridges at over 140° are Np–Te–Np at 6.32 Å (150°).", "This is the lowest state found from six collinear starts. The list's distances and energies, per Np, are from rougher runs with fewer k-points, on the structure to which parallel spins first relaxed. With the two compared states relaxed and with the full k-points, the best other state lies 14.0 meV per Np higher. The list leaves out further states, from +9.7 up.", "Parallel spins gain 145 meV per Np by a distortion that changes the crystal's symmetry, to which an opposed order led. Much of that gain may come from another filling of the f orbitals, and not from the atoms' moves.", "A distortion to a lower symmetry strains the crystal by up to 0.7%, which is averaged out in the structure that is given.", "Another order, which lay 1.6 meV per Np above parallel spins in the rougher runs, has no final run on this state's structure. So their lead may be smaller.", "The list is from before parallel spins gained 145 meV per Np, so its differences hold much of that gain, and aren't couplings of the spins."]}}